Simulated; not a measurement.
{"formula": "Mg3Zn8Ga", "space_group": "R3m", "property": "electric field gradients and quadrupole couplings", "method": {"name": "r²SCAN", "program": "dft", "known_error": "In our tests on 74 crystals, 83 quadrupole couplings of various elements lay typically 10% from the measured ones, and within 25% four times in five, though small ones can be far off."}, "notes": ["The gradients are for atoms at rest. Vzz is the tensor's principal value of largest size. A coupling is the size of eQVzz/h, for the isotope's tabulated quadrupole moment Q (Stone, IAEA, INDC(NDS)-0833, 2021). A site's number counts its element's sites in the structure's order."], "caution": "Some of these results are doubtful; see the notes after them.", "values": {"sites": {"Mg1": {"Vzz_1e21_V_per_m2": -0.28, "asymmetry": 0.0, "isotope": "25Mg", "quadrupole_coupling_size_MHz": 1.35, "highest_NQR_line_MHz": 0.404}, "Mg2": {"Vzz_1e21_V_per_m2": 0.02}, "Mg3": {"Vzz_1e21_V_per_m2": 0.22, "asymmetry": 0.0, "isotope": "25Mg", "quadrupole_coupling_size_MHz": 1.08, "highest_NQR_line_MHz": 0.323}, "Zn1": {"Vzz_1e21_V_per_m2": -3.18, "asymmetry": 0.0, "isotope": "67Zn", "quadrupole_coupling_size_MHz": 9.37, "highest_NQR_line_MHz": 2.81}, "Zn2": {"Vzz_1e21_V_per_m2": -1.3, "asymmetry": 0.0, "isotope": "67Zn", "quadrupole_coupling_size_MHz": 3.82, "highest_NQR_line_MHz": 1.15}, "Zn3": {"Vzz_1e21_V_per_m2": 1.85, "asymmetry": 0.9, "isotope": "67Zn", "quadrupole_coupling_size_MHz": 5.45, "highest_NQR_line_MHz": 1.47}, "Zn4": {"Vzz_1e21_V_per_m2": -2.27, "asymmetry": 0.83, "isotope": "67Zn", "quadrupole_coupling_size_MHz": 6.71, "highest_NQR_line_MHz": 1.82}, "Ga": {"Vzz_1e21_V_per_m2": -0.68, "asymmetry": 0.0, "Vzz_axis": "along c (towards a neighbouring Mg)", "isotope": "69Ga", "quadrupole_coupling_size_MHz": 2.81, "highest_NQR_line_MHz": 1.41}}}, "structure": {"cell": {"a": 5.157, "c": 25.104}, "sites": [["Mg", "3a", 0, 0, 0], ["Mg", "3a", 0, 0, 0.1253], ["Mg", "3a", 0, 0, 0.5029], ["Zn", "3a", 0, 0, 0.3136], ["Zn", "3a", 0, 0, 0.8138], ["Zn", "9b", 0.1658, 0.8342, 0.3973], ["Zn", "9b", 0.1668, 0.8332, 0.8967], ["Ga", "3a", 0, 0, 0.6274]], "relaxed_in": "r²SCAN", "starting_structure": "a calculated one from the Alexandria database"}, "ground_state": {"method": "r²SCAN", "program": "dft", "energy_above_hull_meV_per_atom": 50, "magnetic_order": "none"}, "notes_on_the_results": {"notes": ["At Ga, a coarser mesh of k-points changes the gradient by 6%.", "By Löwdin's projections, Ga's p orbital along the axis of Vzz holds 1.11 electrons, and the two across it 1.08 each on average. These counts move charge from anions to cations, so they compare only between sites with like neighbours, and to about 0.03 electron. In our tests an imbalance of under 0.2 electron followed the gradient poorly.", "At Mg1, Mg2, Mg3, Zn1, Zn2, Zn3 and Zn4, a coarser mesh of k-points may change the gradient by up to a quarter, or by 0.04 × 10²¹ V/m² where it is small.", "At Mg2 the asymmetry comes out as 0.00, and 25Mg's coupling and highest NQR line as 0.074 and 0.022 MHz. Only Vzz is given as a value, and it shows only that the gradient is near zero, since in a metal so small a one may be mostly the k-mesh's noise.", "Where the asymmetry is near 1, Vzz's sign and axis say little."]}, "run_times": {"this_property": ["r²SCAN single point with electric field gradients (12 atoms, 1,323 k-points): 20 s on 16 vCPUs (AMD EPYC).", "r²SCAN single point with electric field gradients (12 atoms, 500 k-points): 32 s on 4 vCPUs (AMD EPYC).", "r²SCAN single point (12 atoms, 500 k-points): 44 s on 4 vCPUs (AMD EPYC).", "Together these used 10 vCPU-minutes."]}}